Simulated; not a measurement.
{"formula": "Nb2Zn2Al", "space_group": "Cmmm", "property": "electric field gradients and quadrupole couplings", "method": {"name": "r²SCAN", "program": "dft", "known_error": "In our tests on 74 crystals, 83 quadrupole couplings of various elements lay typically 10% from the measured ones, and within 25% four times in five, though small ones can be far off."}, "notes": ["The gradients are for atoms at rest. Vzz is the tensor's principal value of largest size. A coupling is the size of eQVzz/h, for the isotope's tabulated quadrupole moment Q (Stone, IAEA, INDC(NDS)-0833, 2021)."], "caution": "Some of these results are doubtful; see the notes after them.", "values": {"sites": {"Nb": {"Vzz_1e21_V_per_m2": -10.7, "asymmetry": 0.4, "isotope": "93Nb", "quadrupole_coupling_size_MHz": 83.0, "highest_NQR_line_MHz": 13.7}, "Zn": {"Vzz_1e21_V_per_m2": 4.46, "asymmetry": 0.42, "isotope": "67Zn", "quadrupole_coupling_size_MHz": 13.2, "highest_NQR_line_MHz": 3.82}, "Al": {"Vzz_1e21_V_per_m2": -2.33, "asymmetry": 0.34, "Vzz_axis": "along a", "isotope": "27Al", "quadrupole_coupling_size_MHz": 8.25, "highest_NQR_line_MHz": 2.42}}}, "structure": {"cell": {"a": 4.228, "b": 12.837, "c": 2.915}, "sites": [["Nb", "4i", 0, 0.1059, 0], ["Zn", "4j", 0, 0.2993, 0.5], ["Al", "2c", 0.5, 0, 0.5]], "relaxed_in": "r²SCAN", "starting_structure": "a calculated one from the Alexandria database"}, "ground_state": {"method": "r²SCAN", "program": "dft", "energy_above_hull_meV_per_atom": 105, "magnetic_order": "none"}, "notes_on_the_results": {"notes": ["By Löwdin's projections, Al's p orbital along the axis of Vzz holds 0.94 electrons, and the two across it 0.83 each on average. These counts move charge from anions to cations, so they compare only between sites with like neighbours, and to about 0.03 electron. In our tests an imbalance of under 0.2 electron followed the gradient poorly.", "At Nb and Zn, a coarser mesh of k-points may change the gradient by up to a quarter, or by 0.04 × 10²¹ V/m² where it is small."]}, "run_times": {"this_property": ["r²SCAN single point with electric field gradients (5 atoms, 5,100 k-points): 15 s on 16 vCPUs (Intel Xeon).", "r²SCAN single point with electric field gradients (5 atoms, 2,250 k-points): 23 s on 4 vCPUs (Intel Xeon).", "r²SCAN single point (5 atoms, 1,056 k-points): 24 s on 4 vCPUs (Intel Xeon).", "Together these used 7.1 vCPU-minutes."]}}